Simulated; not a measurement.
{"formula": "AmV2O5", "space_group": "Pmmn", "property": "band gap", "method": {"name": "HSE06, without phonons or spin–orbit coupling", "program": "our DFT code", "known_error": "We have no test on such magnets, and in our tests on four magnetic dioxides of actinides HSE06 missed the measured gap by 0.3 eV on average."}, "notes": ["The least direct gap is taken within one spin.", "With americium this gap may depend on the code: in our one test, of its diiodide, VASP's was 0.4 eV narrower than our DFT code's.", "HSE06's band edges were sought on its k-mesh, at points where the ground state's bands lie at or near their edges, and where its own levels pointed to a narrower gap. So a place that symmetry doesn't fix is usually taken from those bands, and is only rough.", "HSE06 can hold up moments and open a false gap in a compound that is really a metal, as many with one d electron or a mixed valence are.", "HSE06 with spin–orbit coupling isn't set up here for magnets.", "Spin–orbit coupling, which is left out, splits a partly filled f shell, and may change this gap markedly.", "Coordinates of k are in the reciprocal axes of the conventional cell.", "The remaining notes are on the crystal's structure and ground state.", "Nearly all the compounds of Am from which the hull is built are copies of like elements' compounds, so a missing competing phase is likelier than usual.", "A partly filled 5f shell has several states in r²SCAN, and a calculation can end in one that is up to 0.1 eV per atom above the lowest, with another gap and another ranking of the magnetic orders. In our tests against measurement, r²SCAN bound trivalent americium too weakly, by about 0.8 eV for each Am atom, and tetravalent by 0.4. So it can make americium divalent where it really isn't.", "The ground state's moments on americium are the spins alone, without the orbital moments that spin–orbit coupling brings. In trivalent americium, the usual kind, the orbital moment cancels the spin, so americium may really have no moment.", "r²SCAN puts the filled 5f levels of americium too high and the empty ones too low, so the real gap may be much wider than r²SCAN's, as it was by 1.5 to 2 eV in our tests of three dioxides.", "r²SCAN+U can choose the wrong magnetic order, or give one to a crystal that really has none."], "values": {"band_gap_eV": 0.46, "gap_type": "indirect", "valence_top_at": "near k = (0.39, 0.03, 0.02)", "conduction_bottom_at": "zone-boundary point k = (0.5, 0.5, 0)", "least_direct_gap_eV": 0.51, "least_direct_gap_at": "near k = (0.42, 0.01, 0.01)", "band_gap_with_spin_orbit_eV": null, "sizes_of_the_largest_moments_within_atomic_spheres_μB": {"Am": 5.61, "V": 1.03}}, "structure": {"origin_choice": 2, "cell": {"a": 3.609, "b": 11.477, "c": 5.025}, "sites": [["Am", "2a", 0.25, 0.25, 0.1341], ["V", "4e", 0.25, 0.5952, 0.3919], ["O", "2b", 0.25, 0.75, 0.5509], ["O", "4e", 0.25, 0.0758, 0.461], ["O", "4e", 0.25, 0.6253, 0.0621]], "relaxed_in": "r²SCAN+U (U = 1 eV on V)", "starting_structure": "a guess, made by putting other elements into another crystal's structure, with its cell estimated from like compounds, by learned potentials and a fit to DFT's volumes"}, "ground_state": {"method": "r²SCAN+U", "program": "our DFT code", "energy_above_hull_meV_per_atom": 52, "band_gap_eV": 0.1, "band_gap_with_spin_orbit_eV": 0.0, "magnetic_order": "ferromagnetic"}, "notes_on_the_results": {"notes": ["Both edges belong to the majority spin."]}, "run_times": {"this_property": ["Our DFT code, HSE06 single point with band energies, 6 runs (16 atoms, 32 k-points, spin-polarised): from 7.7 min to 15 min (both of those: bands at 8 k-points) on 16 vCPUs (Intel Xeon), summing to 69 min.", "Our DFT code, PBEsol+U single point, 2 runs (16 atoms, 18 k-points, spin-polarised): 16 to 21 s each on 4 vCPUs (Intel Xeon).", "Our DFT code, PBEsol+U search for the lowest filling of the orbitals (16 atoms, 18 k-points, spin-polarised, light settings): 53 s on 4 vCPUs (Intel Xeon).", "Together these used 19 vCPU-hours."]}}